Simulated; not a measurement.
{"formula": "CaCo4Ge6", "space_group": "I-42m", "property": "electron–phonon coupling and superconductivity", "method": {"name": "An attempt at harmonic phonons and their coupling to the electrons by linear response in r²SCAN, without spin–orbit coupling", "program": "dft", "known_error": "In our tests, several metals that have been made had an imaginary phonon in PBEsol, and of the 48 that didn't, three had one in r²SCAN."}, "notes": ["The remaining notes are on the crystal's structure and ground state.", "r²SCAN puts the magnetic metals Cr, Fe and Co too low in energy beside many of their compounds, so one that has been made can seem unstable, most of all where that element is among its competing phases."], "values": {"electron_phonon_coupling_lambda": null, "superconducting_temperature_K": null}, "structure": {"cell": {"a": 6.226, "c": 8.524}, "sites": [["Ca", "2a", 0, 0, 0], ["Co", "8i", 0.1709, 0.1709, 0.4153], ["Ge", "4c", 0, 0.5, 0], ["Ge", "8i", 0.1783, 0.1783, 0.6987]], "relaxed_in": "r²SCAN", "starting_structure": "a calculated one from the Open Quantum Materials Database"}, "ground_state": {"method": "r²SCAN", "program": "dft", "energy_above_hull_meV_per_atom": 4, "magnetic_order": "none"}, "notes_on_the_results": {"notes": ["No value is given. In r²SCAN it has an imaginary harmonic phonon, of 4.0i meV at q = (0, 0, 1) in the reciprocal axes of the cell that is given. The crystal may distort, or be held by its atoms' own motion, or the functional may be wrong. A mode this small can also come from too few k-points. In that phonon, Co has 50% of the atoms' mean square displacement and Ge 44%. That displacement is 91% in the plane of a and b. Of the mean square motion between Co and its nearest neighbours (Ge), 6% is along the bonds and the rest across them."]}, "run_times": {"this_property": ["r²SCAN single point, 2 runs (11 atoms): 14 s (75 k-points) and 53 s (8×8×8 k-mesh) on 4 vCPUs (Intel Xeon).", "r²SCAN relaxation (11 atoms, 6×6×6 k-mesh, 2 steps): 5 s on 16 vCPUs (AMD EPYC).", "r²SCAN DFPT electron–phonon coupling with its ground state, Boltzmann resistivity and Eliashberg equations, stopped early after an imaginary phonon (11 atoms, 6×6×6 k-mesh, 2×2×2 q-mesh): 3.7 min on 60 vCPUs (Intel Xeon).", "Together these used 3.8 vCPU-hours."]}}